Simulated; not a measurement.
{"formula": "CdS", "space_group": "F-43m", "property": "relaxed structure and ground state", "method": {"name": "rev-vdW-DF2", "program": "VASP 6.6.1", "in_general": "The crystal is relaxed with density functional theory in VASP, a plane-wave PAW code, using rev-vdW-DF2, a nonlocal van der Waals functional, with spin. DFT starts from a learned potential's guess (PET-MAD or PET-OMat) where that lies near the starting structure, and from the starting structure too where the guess goes far. A few collinear magnetic orders are tried wherever a moment survives, and the relaxation keeps the starting symmetry unless such an order lowers it. All this is at 0 K, for perfectly ordered crystals, without zero-point energy, spin–orbit coupling or a Hubbard U. VASP gives the energies, forces and stresses, and our own optimiser moves the atoms and the cell, with the stress corrected for the finite cutoff."}, "values": {"volume_Å3_per_atom": 25.4, "density_g_per_cm3": 4.72, "formation_energy_eV_per_atom": -0.654, "band_gap_eV": 0.94, "least_direct_gap_eV": 0.94, "magnetic_order": "none"}, "structure": {"cell": {"a": 5.879}, "sites": [["Cd", "4a", 0, 0, 0], ["S", "4c", 0.25, 0.25, 0.25]], "relaxed_in": "rev-vdW-DF2", "starting_structure": "a measured one from the Crystallography Open Database", "before_relaxation": {"space_group": "F-43m", "cell": {"a": 5.81}, "sites": [["Cd", "4a", 0, 0, 0], ["S", "4c", 0.25, 0.25, 0.25]]}}, "measured": ["Measured at an unlisted temperature: a = 5.810 Å (Angewandte Chemie (German Edition) 46, 538, 1933; COD 1011251). Cells that old were often given in kX units, and so may be 0.2% too short. The relaxed volume is 3.6% larger."], "notes_on_the_results": {"notes": ["Relaxed CdS: space group F-43m, 2 atoms in the primitive cell, 25.40 Å³ per atom, 4.72 g/cm³", "Neighbours: Cd has 4 S at 2.55 Å [CdS₄ tetrahedron]. S has 4 Cd at 2.55 Å.", "Formation energy: −0.654 eV per atom, from hcp Cd (space group P6_3/mmc) and orthorhombic S₈ (space group Fddd).", "Magnetism: no moments survive from a start with parallel spins.", "Band gap (rev-vdW-DF2): 0.94 eV, direct, at Γ."]}, "run_times": {"this_calculation": ["VASP, rev-vdW-DF2 single point, 3 runs (2 atoms): from 9 s (7×7×7 k-mesh) to 24 s (1,024 k-points) on 16 vCPUs (AMD EPYC), summing to 45 s.", "The learned potential PET-OMat, finite-difference Hessian to precondition DFT's relaxation (2 atoms): 7 s on 4 vCPUs (AMD EPYC).", "VASP, rev-vdW-DF2 relaxation (2 atoms, 6×6×6 k-mesh, 3 steps): 20 s on 16 vCPUs (AMD EPYC).", "VASP, rev-vdW-DF2 single point with band energies (2 atoms, 7×7×7 k-mesh, bands at 98 k-points): 20 s on 16 vCPUs (AMD EPYC).", "Together these used 23 vCPU-minutes."]}}